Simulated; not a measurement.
{"formula": "Ba2LuSbO6", "space_group": "Fm-3m", "property": "lattice thermal conductivity", "of": {"temperature_K": 600}, "method": {"name": "the phonons' Boltzmann equation with three-phonon, four-phonon and isotope scattering, and wave-like tunnelling between branches, on forces from r²SCAN", "program": "The DFT code, phono3py 4.13 and FourPhonon 1.3, with our own scripts for the force constants", "known_error": "In our test of r²SCAN near 300 K on 7 crystals with such strongly damped phonons, it was typically a factor of 1.4 from the measured value, and mostly too low."}, "notes": ["The crystal is taken as perfectly ordered, and any mixing of its elements on one kind of site, as in a solid solution, would usually lower the conductivity, and greatly if their masses differ widely.", "The conductivity is a mean over directions, for the perfect lattice as it is at 0 K, whether or not that survives to this temperature.", "The force constants were fitted to the forces in 52 randomly displaced supercells, with Born charges found by perturbation theory with r²SCAN.", "The strongest bonds set the cubic forces' share, which says little of a loosely held atom.", "The carriers' medians are weighted by the heat that each mode carries, and that of the free path needn't be the product of the other two. These medians follow whichever modes still carry the heat, so more scattering can raise them.", "Branches are counted from the lowest at each wavevector.", "The phonons' mesh has 729 wavevectors, and a listed mode's share of the heat is that of all its equivalent wavevectors together. The modes nearest Γ also stand for the longer waves that the mesh misses, so their shares, and those of the lowest frequencies, depend on the mesh. The four-phonon rates are sampled at random, so the lifetime and share of a mode that is scattered mostly that way can be far off.", "Tunnelling between branches is in the conductivity, and is left out of the shares of the heat and of the medians.", "Wavevectors q are in the reciprocal axes of the conventional cell.", "The values leave out spin–orbit coupling.", "The remaining notes are on the crystal's structure and ground state.", "The gap in r²SCAN is typically 20 to 30% too narrow, by our tests."], "caution": "Some of these results are doubtful; see the notes after them.", "structure": {"cell": {"a": 8.365}, "sites": [["Ba", "8c", 0.25, 0.25, 0.25], ["Lu", "4a", 0, 0, 0], ["Sb", "4b", 0.5, 0.5, 0.5], ["O", "24e", 0.2617, 0, 0]], "relaxed_in": "r²SCAN", "starting_structure": "a calculated one from the Materials Project"}, "values": {"conductivity_W_per_m_K": 2.7, "isotopically_pure_conductivity_W_per_m_K": 2.7, "conductivity_in_100_nm_grains_W_per_m_K": 2.3, "frequency_below_which_heat_is_carried_in_100_nm_grains_cm-1": {"50%": 105, "90%": 234}, "percent_of_heat_by_the_lowest_three_branches_in_100_nm_grains": 46, "lattice_thermal_diffusivity_mm2_per_s": 1.0, "isochoric_heat_capacity_MJ_per_m3_K": 2.67, "heat_carriers": {"median_free_path_nm": 5.4, "median_speed_km_per_s": 2.8, "median_lifetime_ps": 2.7, "percent_of_heat_capacity_that_carries_half_the_heat": 2.1}, "frequency_below_which_heat_is_carried_cm-1": {"50%": 74, "90%": 209}, "percent_of_heat_by_frequency_cm-1": {"0 to 50": 32, "50 to 100": 25, "100 to 150": 24, "150 to 200": 9, "200 to 250": 3, "250 to 300": 2, "300 to 350": 1, "over 350": 4}, "percent_of_heat_by_branch": {"1": 17, "2": 17, "3": 21, "4": 1, "5": 1, "6": 1, "7 to 30": 42}, "modes_that_carry_the_most_heat": [{"branch": 3, "at": "q = (1/9, 1/9, 1/9)", "equivalent_wavevectors": 8, "frequency_cm-1": 44, "speed_km_per_s": 5.6, "lifetime_ps": 14, "percent_of_heat": 11.0}, {"branch": 3, "at": "q = (2/9, 0, 0)", "equivalent_wavevectors": 6, "frequency_cm-1": 53, "speed_km_per_s": 5.6, "lifetime_ps": 9.7, "percent_of_heat": 5.2}, {"branch": 1, "at": "q = (1/9, 1/9, 1/9)", "equivalent_wavevectors": 8, "frequency_cm-1": 27, "speed_km_per_s": 3.4, "lifetime_ps": 14, "percent_of_heat": 3.8}, {"branch": 2, "at": "q = (1/9, 1/9, 1/9)", "equivalent_wavevectors": 8, "frequency_cm-1": 27, "speed_km_per_s": 3.4, "lifetime_ps": 14, "percent_of_heat": 3.8}, {"branch": 3, "at": "q = (2/9, 2/9, 0)", "equivalent_wavevectors": 12, "frequency_cm-1": 71, "speed_km_per_s": 5.0, "lifetime_ps": 3.6, "percent_of_heat": 2.6}, {"branch": 2, "at": "q = (1/3, 1/9, 1/9)", "equivalent_wavevectors": 24, "frequency_cm-1": 48, "speed_km_per_s": 2.8, "lifetime_ps": 6.0, "percent_of_heat": 2.5}, {"branch": 1, "at": "q = (1/3, 1/9, 1/9)", "equivalent_wavevectors": 24, "frequency_cm-1": 47, "speed_km_per_s": 2.8, "lifetime_ps": 5.8, "percent_of_heat": 2.4}, {"branch": 1, "at": "q = (2/9, 0, 0)", "equivalent_wavevectors": 6, "frequency_cm-1": 29, "speed_km_per_s": 3.1, "lifetime_ps": 14, "percent_of_heat": 2.3}], "heat_capacity_weighted_anharmonic_linewidth_percent_of_frequency": 4.6, "cubic_forces_at_classical_thermal_displacements_percent_of_harmonic": 20, "four_phonon_percent_of_heat_carrying_phonons_scattering": 25, "tunnelling_percent_of_conductivity": 15}, "ground_state": {"method": "r²SCAN", "program": "dft", "energy_above_hull_meV_per_atom": 0, "magnetic_order": "none"}, "notes_on_the_results": {"notes": ["The conductivity would be 41% higher without four-phonon scattering, and 1% lower in the relaxation-time approximation.", "Our own correction for the longest sound waves, which phono3py's mesh samples poorly, gives 11% of the conductivity.", "The grains' walls are taken to scatter every phonon. The conductivity in grains includes 0.40 W/(m K) of tunnelling, which was calculated again with the walls' scattering added to the modes' widths.", "Tunnelling isn't calculated again for the mean values without four-phonon scattering and with one isotope of each element, but is held at 0.40 W/(m K).", "By the fitted force constants, the lowest optical mode at Γ is 63 cm⁻¹, with 100% of its kinetic energy on O; and the lowest mode of the waves that double the cell, at L, is 83 cm⁻¹, moving the atoms mostly across the wavevector, with 78% of its kinetic energy on Ba and 20% on Lu. A mode can be low because its atoms are heavy, so these shares needn't show which atom is held most loosely.", "At 600 K its phonons are strongly damped. Heat then also shifts their frequencies, which is left out, and can change the value by a third or more.", "A separate calculation of its harmonic spectrum, by frozen waves, found no imaginary mode at its own wavevectors.", "The remaining notes are on the crystal's structure and ground state.", "Learned potentials relaxed some other structures of this formula and put them higher, and DFT didn't calculate them, so one may still be lower."]}, "run_times": {"this_property": ["Drawing of randomly displaced supercells: 1 s on 4 vCPUs (AMD EPYC).", "r²SCAN single point, 48 runs: from 10 s (30 atoms, 4 k-points) to 25 s (50 atoms, 4 k-points) on 4 vCPUs (AMD EPYC), summing to 15 min.", "r²SCAN single point, 8 runs (50 atoms): from 11 s to 14 s (both of those: 2×2×2 k-mesh) on 16 vCPUs (AMD EPYC), summing to 98 s.", "r²SCAN DFPT permittivity and Born charges with their ground state (10 atoms, 4×4×4 k-mesh, further k-points of its own for the field's response): 15 s on 4 vCPUs (AMD EPYC).", "phono3py and FourPhonon, phonon Boltzmann transport with three-phonon scattering and randomly sampled four-phonon processes, after a fit of force constants to given forces (10 atoms, 729 three-phonon q-points): 58 s on 16 vCPUs (AMD EPYC).", "Together these used 1.7 vCPU-hours."]}}